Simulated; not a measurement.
{"formula": "Fr2LiLaBr6", "space_group": "Fm-3m", "property": "relaxed structure and formation energy", "method": {"name": "r²SCAN+rVV10", "program": "dft", "known_error": "On compounds with a large volume per atom in our tests, it missed measured formation enthalpies by 0.06 eV per atom and volumes by 1.7% on average."}, "notes": ["A learned potential took the relaxation's first steps, and DFT finished it. No distortion of lower symmetry was looked for, except any that an order of spins or orbitals brings, so the crystal may be unstable against one.", "The values with spin–orbit coupling rest on a further run, with no atom moved. All the others leave it out.", "The hull is built from a list of measured and predicted phases of these elements, in the same method. Most of those were relaxed by a learned potential and then loosely by DFT, which in a few left the potential's cell as it was.", "Our list of phases has no other structure of this formula, so none was compared.", "Nearly all the compounds of Fr from which the hull is built are copies of like elements' compounds, so a missing competing phase is likelier than usual.", "Francium has no stable isotope, so this crystal is radioactive.", "The gap of a halide in r²SCAN+rVV10 is typically 25 to 35% too narrow, by our tests.", "With spin–orbit coupling a gap in r²SCAN+rVV10 is usually too narrow, so it needn't be nearer the real one than the gap without."], "structure": {"cell": {"a": 11.242}, "sites": [["Fr", "8c", 0.25, 0.25, 0.25], ["Li", "4a", 0, 0, 0], ["La", "4b", 0.5, 0.5, 0.5], ["Br", "24e", 0.2412, 0, 0]], "relaxed_in": "r²SCAN+rVV10", "before_relaxation": {"source": "a guess, made by putting other elements into another crystal's structure, with its cell estimated from like compounds, by learned potentials and a fit to DFT's volumes", "space_group": "Fm-3m", "cell": {"a": 11.403}, "sites": [["Fr", "8c", 0.25, 0.25, 0.25], ["Li", "4a", 0, 0, 0], ["La", "4b", 0.5, 0.5, 0.5], ["Br", "24e", 0.2415, 0, 0]]}}, "values": {"formation_energy_eV_per_atom": -2.092, "energy_above_hull_meV_per_atom": 0, "band_gap_eV": 4.43, "gap_is_direct": true, "least_direct_gap_eV": 4.43, "density_g_per_cm3": 5.01, "volume_Å3_per_atom": 35.52, "magnetic_order": "none", "formation_energy_with_spin_orbit_eV_per_atom": -2.09, "band_gap_with_spin_orbit_eV": 4.28, "least_direct_gap_with_spin_orbit_eV": 4.28, "dimensions_of_bonding": 3, "is_polar": false, "nearest_neighbours_Å": {"Li–Br": 2.71, "La–Br": 2.91, "Fr–Br": 3.98}, "neighbours": {"Fr": "12 Br at 3.98 Å [FrBr₁₂ cuboctahedron]", "Li": "6 Br at 2.71 Å [LiBr₆ octahedron]", "La": "6 Br at 2.91 Å [LaBr₆ octahedron]", "Br": "1 Li at 2.71 Å, 1 La at 2.91 Å and 4 Fr at 3.98 Å"}, "lowest_mixture_of_other_formulas": [{"formula": "Fr2LaBr5", "space_group": "Pnma", "share_of_atoms": 0.8, "formation_energy_eV_per_atom": -2.179, "structure_is_by_analogy": true}, {"formula": "LiBr", "space_group": "Fm-3m", "share_of_atoms": 0.2, "formation_energy_eV_per_atom": -1.736, "structure_is_from": "the Materials Project"}], "energy_above_that_mixture_meV_per_atom": -2}, "notes_on_the_results": {"notes": ["Through its 6 Br, Li shares corners with 6 La. Through its 6 Br, La shares corners with 6 Li. That count leaves out Fr.", "The formation energy is relative to bcc Fr (a calculated form, as the solid has never been made), bcc Li, double hcp La and solid Br₂.", "The relaxed crystal is itself among the listed phases, one built by analogy with a form of Cs₂LiLaBr₆.", "No moments survive from a start with parallel spins.", "The band gap is direct, at Γ."]}, "run_times": {"relaxation_and_ground_state": ["The learned potential PET-MAD, first guess at the structure, which DFT may not use (10 atoms): 15 s on 4 vCPUs (AMD EPYC).", "r²SCAN+rVV10 single point, 2 runs (10 atoms): 21 s (16 k-points) and 45 s (3×3×3 k-mesh, spin-polarised) on 4 vCPUs (Intel Xeon).", "r²SCAN+rVV10 relaxation (10 atoms, 3×3×3 k-mesh, 5 steps): 69 s on 4 vCPUs (Intel Xeon).", "r²SCAN+rVV10 relaxation (10 atoms, 5×5×5 k-mesh, 2 steps): 21 s on 16 vCPUs (Intel Xeon).", "r²SCAN+rVV10 single point with band energies, 2 runs (10 atoms, 3×3×3 k-mesh): 16 s (bands at 2 k-points) and 24 s (bands at 20 k-points) on 4 vCPUs (Intel Xeon).", "r²SCAN+rVV10+SOC single point with band energies, 2 runs (10 atoms, 16 k-points): 41 s (bands at 6 k-points) and 67 s (with a search for the band edges over many further k-points) on 16 vCPUs (Intel Xeon).", "Together these used 47 vCPU-minutes."]}}